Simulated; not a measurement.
{"formula": "Sr4NiO6", "space_group": "R-3c", "property": "phonon spectrum", "method": {"name": "harmonic phonons by finite displacements in r²SCAN+U", "program": "The DFT code for the forces and phonopy 4.13 for the interpolation, with our own scripts for the force constants and sums", "known_error": "In our tests of r²SCAN on insulators without moments, the highest optical frequency at Γ, without any longitudinal shift, was typically 1.3% from the measured one (91 crystals) and the entropy at 298 K 1.2% (62), with nine in ten within about 6 and 4%, but one soft polar mode was 30% too low."}, "notes": ["The force constants are from frozen waves at 4 distinct wavevectors, on a superlattice that is at least 13 Å across.", "The LO–TO splitting is from Born charges and ε∞ found by perturbation theory with r²SCAN+U.", "The optical frequencies at Γ are without the shift of the longitudinal modes.", "The sums over the modes are given whether or not the crystal survives to each temperature, and leave out anharmonicity and thermal expansion.", "An instability between the calculated wavevectors could be missed, as could a weak one to a uniform strain.", "The Debye temperature is that of a Debye spectrum with the same mean frequency, and can lie far from the usual one, which rests on the sound waves.", "The dispersion's lines are in the reciprocal axes of the conventional cell, and run from Γ up to the wave that doubles the primitive cell. A point with * is interpolated, which is least sure for the lowest branches, and can make a real mode imaginary. At ζ = 0 the longitudinal modes have their shift for that direction.", "Wavevectors q are in the reciprocal axes of the conventional cell.", "The remaining notes are on the crystal's structure and ground state.", "In a compound of low-spin Fe, Co or Ni without moments, the gap in r²SCAN+U can be too wide as well as too narrow."], "values": {"has_imaginary_modes": false, "highest_frequency_cm-1": 552, "optical_frequencies_at_gamma_cm-1": [79, 79, 107, 114, 114, 117, 117, 120, 138, 145, 146, 146, 160, 166, 166, 166, 171, 171, 190, 190, 197, 197, 205, 205, 223, 227, 233, 245, 247, 296, 296, 309, 318, 318, 333, 364, 364, 375, 375, 389, 389, 395, 395, 395, 395, 397, 410, 410, 429, 429, 437, 443, 451, 455, 455, 457, 457, 485, 495, 498, 498, 520, 520], "highest_longitudinal_frequency_at_gamma_cm-1": 552, "frequencies_at_zone_boundary_cm-1": {"q = (1/2, 0, 1/2)": [64, 64, 78, 78, 107, 107, 120, 120, 126, 126, 129, 129, 138, 138, 144, 144, 154, 154, 167, 167, 183, 183, 190, 190, 196, 196, 215, 215, 234, 234, 278, 278, 304, 304, 309, 309, 326, 326, 368, 368, 379, 379, 388, 388, 390, 390, 401, 401, 411, 411, 415, 415, 437, 437, 443, 443, 457, 457, 477, 477, 493, 493, 514, 514, 530, 530], "q = (0, 1/2, 1)": [69, 84, 99, 100, 101, 103, 104, 111, 115, 116, 128, 133, 142, 142, 144, 145, 151, 158, 160, 177, 180, 185, 195, 195, 195, 205, 221, 229, 236, 237, 255, 257, 288, 301, 303, 323, 330, 333, 363, 375, 382, 382, 388, 389, 390, 394, 401, 404, 409, 410, 413, 414, 424, 440, 445, 454, 464, 470, 473, 483, 487, 492, 500, 515, 532, 539], "q = (0, 0, 3/2)": [103, 103, 103, 103, 109, 109, 115, 115, 115, 115, 123, 123, 132, 132, 132, 132, 160, 160, 171, 171, 171, 171, 203, 203, 213, 213, 213, 213, 231, 231, 265, 265, 303, 303, 303, 303, 334, 334, 380, 380, 380, 380, 389, 389, 389, 389, 403, 403, 403, 403, 423, 423, 423, 423, 432, 432, 456, 456, 501, 501, 509, 509, 509, 509, 525, 525]}, "dispersion_cm-1": {"(ζ, 0, 0)": {"ζ = 0": [0, 0, 0, 79, 79, 107, 114, 116, 117, 117, 120, 138, 145, 146, 149, 160, 166, 166, 166, 171, 172, 190, 197, 197, 197, 205, 223, 227, 233, 245, 247, 279, 296, 296, 309, 318, 318, 333, 364, 364, 375, 375, 389, 392, 395, 395, 395, 397, 405, 409, 409, 429, 429, 437, 443, 451, 455, 455, 457, 485, 495, 496, 498, 520, 520, 539], "ζ = 3/4*": [77, 82, 88, 89, 106, 109, 112, 114, 116, 122, 125, 132, 132, 136, 144, 149, 153, 159, 166, 171, 178, 180, 194, 201, 202, 204, 220, 224, 234, 237, 256, 260, 289, 298, 309, 320, 327, 336, 365, 378, 379, 381, 388, 389, 390, 390, 398, 401, 412, 413, 415, 421, 424, 435, 437, 447, 459, 473, 478, 489, 496, 497, 500, 514, 529, 537], "ζ = 3/2": [69, 84, 99, 100, 101, 103, 104, 111, 115, 116, 128, 133, 142, 142, 144, 145, 151, 158, 160, 177, 180, 185, 195, 195, 195, 205, 221, 229, 236, 237, 255, 257, 288, 301, 303, 323, 330, 333, 363, 375, 382, 382, 388, 389, 390, 394, 401, 404, 409, 410, 413, 414, 424, 440, 445, 454, 464, 470, 473, 483, 487, 492, 500, 515, 532, 539]}, "(ζ, ζ, 0)": {"ζ = 0": [0, 0, 0, 79, 79, 107, 114, 116, 117, 117, 120, 138, 145, 146, 149, 160, 166, 166, 166, 171, 172, 190, 197, 197, 197, 205, 223, 227, 233, 245, 247, 279, 296, 296, 309, 318, 318, 333, 364, 364, 375, 375, 389, 392, 395, 395, 395, 397, 405, 409, 409, 429, 429, 437, 443, 451, 455, 455, 457, 485, 495, 496, 498, 520, 520, 539], "ζ = 1/3*": [63, 71, 78, 93, 102, 109, 111, 115, 117, 121, 128, 132, 138, 138, 147, 149, 152, 162, 162, 177, 178, 181, 184, 197, 197, 202, 226, 231, 237, 246, 254, 255, 290, 302, 305, 323, 329, 330, 363, 373, 377, 384, 385, 390, 392, 394, 397, 398, 410, 412, 414, 421, 423, 439, 445, 451, 462, 464, 466, 489, 490, 495, 498, 516, 529, 538], "ζ = 1/2": [69, 84, 99, 100, 101, 103, 104, 111, 115, 116, 128, 133, 142, 142, 144, 145, 151, 158, 160, 177, 180, 185, 195, 195, 195, 205, 221, 229, 236, 237, 255, 257, 288, 301, 303, 323, 330, 333, 363, 375, 382, 382, 388, 389, 390, 394, 401, 404, 409, 410, 413, 414, 424, 440, 445, 454, 464, 470, 473, 483, 487, 492, 500, 515, 532, 539]}, "(0, 0, ζ)": {"ζ = 0": [0, 0, 0, 79, 79, 107, 114, 114, 117, 117, 120, 138, 146, 146, 154, 160, 166, 166, 166, 171, 171, 190, 190, 197, 197, 205, 205, 223, 227, 233, 247, 296, 296, 309, 318, 318, 325, 333, 364, 364, 375, 375, 389, 389, 395, 395, 395, 395, 407, 409, 409, 429, 429, 437, 443, 455, 455, 457, 457, 485, 495, 498, 498, 520, 520, 552], "ζ = 3/4*": [63, 63, 96, 96, 97, 109, 109, 117, 117, 120, 120, 132, 132, 136, 150, 154, 161, 161, 169, 169, 179, 179, 191, 201, 202, 202, 216, 216, 222, 235, 262, 283, 294, 294, 316, 316, 321, 338, 368, 368, 381, 381, 386, 386, 390, 390, 399, 399, 412, 412, 417, 427, 427, 438, 438, 445, 459, 477, 477, 479, 484, 506, 512, 512, 515, 546], "ζ = 3/2": [103, 103, 103, 103, 109, 109, 115, 115, 115, 115, 123, 123, 132, 132, 132, 132, 160, 160, 171, 171, 171, 171, 203, 203, 213, 213, 213, 213, 231, 231, 265, 265, 303, 303, 303, 303, 334, 334, 380, 380, 380, 380, 389, 389, 389, 389, 403, 403, 403, 403, 423, 423, 423, 423, 432, 432, 456, 456, 501, 501, 509, 509, 509, 509, 525, 525]}}, "density_of_states": {"bin_width_cm-1": 40, "percent_of_modes": [0, 3, 11, 12, 11, 8, 3, 6, 3, 14, 11, 7, 8, 3]}, "mean_frequency_cm-1": 290, "mean_frequency_by_element_cm-1": {"Sr": 150, "Ni": 324, "O": 378}, "debye_temperature_of_the_mean_frequency_K": 557, "widest_gap_cm-1": 25, "branch_groups": [{"branches": 38, "range_cm-1": [0, 338], "kinetic_energy_percent": {"Sr": 62, "O": 30}}, {"branches": 28, "range_cm-1": [363, 552], "kinetic_energy_percent": {"O": 88, "Ni": 10}}], "zero_point_energy_meV_per_atom": 54.0, "vibrational_free_energy_meV_per_atom": {"50 K": 54, "100 K": 52, "200 K": 41, "298 K": 22, "600 K": -76, "1000 K": -262}, "vibrational_entropy_J_per_K_mol_atoms": {"50 K": 1.4, "100 K": 5.7, "200 K": 15.0, "298 K": 22.6, "600 K": 38.3, "1000 K": 50.7}, "isochoric_heat_capacity_J_per_K_mol_atoms": {"50 K": 3.5, "100 K": 9.4, "200 K": 17.3, "298 K": 20.8, "600 K": 23.8, "1000 K": 24.5}, "isochoric_specific_heat_at_298_K_J_per_g_K": 0.452, "mean_on_site_force_constant_N_per_m": {"Sr": 137, "Ni": 428, "O": 144}, "rms_displacement_along_one_axis_at_298_K_Å": {"Sr": 0.078, "Ni": 0.059, "O": 0.081}, "rms_displacement_along_one_axis_at_0_K_Å": {"Sr": 0.039, "Ni": 0.034, "O": 0.057}, "rms_displacement_by_axis_at_298_K_Å": {"Sr": {"c": 0.077, "perpendicular to c": 0.078}, "Ni": {"c": 0.057, "perpendicular to c": 0.06}, "O": {"c": 0.079, "perpendicular to c": 0.082}}}, "structure": {"cell": {"a": 9.574, "c": 11.827}, "sites": [["Sr", "6a", 0, 0, 0.25], ["Sr", "18e", 0.3717, 0, 0.25], ["Ni", "6b", 0, 0, 0], ["O", "36f", 0.0244, 0.1775, 0.4051]], "relaxed_in": "r²SCAN+U (U = 2.4 eV on Ni)", "starting_structure": "a guess, made by putting other elements into another crystal's structure, and relaxing or resizing it with learned potentials"}, "ground_state": {"method": "r²SCAN+U", "program": "dft", "energy_above_hull_meV_per_atom": 18, "magnetic_order": "none"}, "notes_on_the_results": {"notes": ["The zone's boundary is listed only where a wave doubles the cell. The softest mode there has 84% of its kinetic energy on Sr and 11% on O. Sr moves furthest."]}, "run_times": {"this_property": ["r²SCAN+U single point (22 atoms, 128 k-points): 29 s on 4 vCPUs (AMD EPYC).", "r²SCAN+U single point, 56 runs: from 20 s (22 atoms, 128 k-points) to 1.9 min (44 atoms, 64 k-points) on 16 vCPUs (AMD EPYC), summing to 51 min.", "r²SCAN+U DFPT permittivity and Born charges with their ground state (22 atoms, 54 k-points, 96-point k-mesh for the field's response in a reduced basis): 3.5 min on 16 vCPUs (AMD EPYC).", "phonopy, phonon spectrum and thermal properties from given force constants (22 atoms): 4 s on 4 vCPUs (AMD EPYC).", "phonopy, phonon density of states from given force constants (22 atoms): 3 s on 4 vCPUs (AMD EPYC).", "phonopy, phonon dispersion from given force constants (22 atoms): 2 s on 4 vCPUs (AMD EPYC).", "Together these used 15 vCPU-hours."]}}